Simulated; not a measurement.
{"material": "A free film of polar orthorhombic (Pca2₁) ZrO2 with (111) faces, 6 layers of cations thick, in a 1×2 cell, at its crystal's own lattice, with 2 × (OH⁻ added on the polarisation's positive face and H⁺ added on its negative one) in the cell, doped with 1 × (2 Al for Zr and 1 O vacancy) in the cell", "series": ["A free film of a compound in the phase polar orthorhombic (Pca2₁) with (111) faces, 6 layers of cations thick, in a 1×2 cell, at its crystal's own lattice, with 2 × (OH⁻ added on the polarisation's positive face and H⁺ added on its negative one) in the cell, doped with 1 × (2 Al for the host's cation and 1 O vacancy) in the cell. What changes is the compound.", "A free film of ZrO2, 6 layers of cations thick, with 8 in each, at its crystal's own lattice, doped with 1 × (2 Al for Zr and 1 O vacancy) in the cell. What changes is the phase and its face.", "A free film of polar orthorhombic (Pca2₁) ZrO2 with (111) faces, 6 layers of cations thick, in a 1×2 cell, at its crystal's own lattice, with 2 × (OH⁻ added on the polarisation's positive face and H⁺ added on its negative one) in the cell, doped with 1 × (a dopant's neutral group) in the cell. What changes is the dopant."], "method": "Plane-wave PAW DFT in VASP 6.6.1, with static nuclei and a 600 eV cutoff, on a neutral periodic film of Zr46Al2O97H4 with 14 Å of vacuum and a dipole correction. It was cut from the crystal's r²SCAN+rVV10 structure (indexed on a cell of 5.273, 5.062 and 5.085 Å at 90.0°, 90.0° and 90.0°), with a face of 7.175 × 14.619 Å at 60.8°. Energies are on a 1×1 k-mesh that is shifted off Γ. Levels are on a 2×1 one with Γ, which can miss a band's edge, and so are HSE06's energies, as differences from r²SCAN+rVV10's. One-shot HSE06 is HSE06's energy and levels on r²SCAN+rVV10's orbitals, without self-consistency. There is no vibrational energy, substrate or electrode. The cell has 48 cation sites, 8 in each layer, so the dopants aren't dilute. At each depth the learned potential PET-MAD, with an electrostatic term of ours, searched their sites and surroundings, from the undoped film's r²SCAN+rVV10 structure. The dopants stay in the named layers of cations, or for an anion beside them, and anything that only balances their charge may lie about a layer further. The middle is only 2 layers under a face's, so it isn't the bulk. It is both central layers, which dopants may share, so the sign of the vacuum's step there can depend on which the search took. The faces' water and hydroxyls start as in the undoped film. Their protons may move, and their O may be replaced or taken, but they weren't otherwise searched again. A vacancy is the undoped film's site that ends empty, so one at an adsorbed water's or hydroxyl's place means that this has filled the vacancy in the lattice. r²SCAN+rVV10 relaxed the lowest few, with every atom free and steps from PET-MAD, and the other functionals' values are single points on the lowest that keeps the phase, or failing that the lowest. For the solution energy the undoped film takes up 2 cations of corundum and gives off 2 cations of monoclinic ZrO2. By our own mark, a doped film keeps its phase if the bonds of the half of its cations that lie furthest from the dopants are, as vectors, within 0.16 Å of the undoped film's on average.", "known_errors": ["r²SCAN+rVV10's segregation energies, against 4 estimated from annealed surfaces (Y in ZrO2 and Al2O3, Ca in MgO and Mg in Al2O3): 143% off on average (our mark is 50%), and 3 are too large in size; 4 of 4 have the right sign. This missed our marks. Their trends across dopants, and the solution energies, are unchecked.", "The crystals' ionisation energies in HSE06, one-shot or self-consistent, against 9 from photoemission on oxides and GaN: 7% off on average (our mark is 10%), and 3 are too large in size; the changes between them are 71% off (mark 50%), and 24 of 27 go the right way. This missed our marks.", "A search with twice the effort, from another seed, found a lower form, by over 0.05 eV a cell, in 3 of 35 of the dopants' depths that keep their phase. The largest gain was 1.05 eV a cell, or 70% of their mean solution energy.", "With hydrogen on the faces, the levels depend on which of several nearly tied arrangements is lowest. In 33 of our first 94 watered films with several forms, those within 0.1 eV of each other differed by over 0.5 eV in the vacuum's step, and by up to 1.9 eV, or 30% of an ionisation energy.", "In PBEsol, Quantum ESPRESSO's energies for each area differ from VASP's by 1.1% on average, in 82 of our bare films.", "On average over the 319 of our bare ZrO2 films that had both, one-shot HSE06 differs from self-consistent HSE06 by 0.2% in the energy for each area, +0.05 eV (+0.6%) in the ionisation energy and +0.12 eV (+2.4%) in the gap.", "A dopant's own empty level may be further off. One-shot gaps are wider than self-consistent ones by 10% in TiO2, 32% in CeO2, and within 5% of them in our other compounds that had both.", "A doped film often has several nearly tied forms, and which is lowest can change the vacuum's step by 1 eV, or as much as its whole size."], "doubts": ["Some of these results are doubtful; see the notes after them."], "thickness_at_the_crystal's_density_nm": 1.78, "the_polarisation's_positive_face": "bottom", "segregation_energy_eV_per_Al": {"about": "The film's energy with the dopants there, over that with them in its middle.", "in the top layer": {"r²SCAN+rVV10": -1.133, "r²SCAN": -1.087, "PBEsol": -1.015, "LDA": -1.119, "one-shot HSE06": -1.111, "methods_agree_on_the_sign": "yes"}, "in the bottom layer": {"r²SCAN+rVV10": -1.349, "r²SCAN": -1.322, "PBEsol": -1.224, "LDA": -1.276, "one-shot HSE06": -1.41, "methods_agree_on_the_sign": "yes"}}, "about_the_edges": "Against the vacuum beside each face. The film's own edges are its last filled and first empty levels, wherever in the film they lie.", "the_undoped_film's_own_edges_eV": {"r²SCAN+rVV10": {"top": {"ionisation_energy": 6.23, "electron_affinity": 2.04}, "bottom": {"ionisation_energy": 6.5, "electron_affinity": 2.3}, "gap": 4.2}, "one-shot HSE06": {"top": {"ionisation_energy": 6.98, "electron_affinity": 1.58}, "bottom": {"ionisation_energy": 7.24, "electron_affinity": 1.84}, "gap": 5.4}}, "about_the_sites": "Coordinations are Hoppe's effective ones, with their weighted bond lengths, and charges are Bader's. A vacancy's place is the undoped film's O site that is left over when the others are paired with the doped film's anions. Those often move so that two or more sites share the vacancy, and another of them, a few Å away, could then as well have been given.", "with_the_dopants": {"in the top layer": {"search": "PET-MAD relaxed 1392 starts, of which 0 left the phase, and r²SCAN+rVV10 relaxed 3. Of PET-MAD's starts, 8 came from the forms that like dopants or hosts take. The others ended +0.01 and +0.06 eV from this one.", "r²SCAN+rVV10_change_in_the_bonds_far_from_them_A": 0.0, "that_change_in_each_layer_from_the_top_A": [0.39, 0.06, 0.02, 0.0, 0.0, 0.0], "solution_energy_eV_per_Al": {"r²SCAN+rVV10": 0.585, "r²SCAN": 0.536, "PBEsol": 0.514, "LDA": 0.612, "one-shot HSE06": 0.502, "methods_agree_on_the_sign": "yes"}, "change_from_the_undoped_film_in_the_top's_vacuum_over_the_bottom's_eV": {"r²SCAN+rVV10": 0.13, "r²SCAN": 0.13, "PBEsol": 0.13, "LDA": 0.13}, "the_film's_own_edges_eV": {"r²SCAN+rVV10": {"top": {"ionisation_energy": 6.37, "electron_affinity": 2.2}, "bottom": {"ionisation_energy": 6.5, "electron_affinity": 2.33}, "gap": 4.17}, "one-shot HSE06": {"top": {"ionisation_energy": 7.11, "electron_affinity": 1.74}, "bottom": {"ionisation_energy": 7.25, "electron_affinity": 1.87}, "gap": 5.37}}, "r²SCAN+rVV10_sites": [{"what": "Al", "depth_under_the_top_layer_A": 0.29, "coordination": 4.8, "bond_A": 1.871, "bader_charge_e": 2.5}, {"what": "Al", "depth_under_the_top_layer_A": -0.14, "distances_to_those_before_A": [3.07], "coordination": 4.0, "bond_A": 1.8, "bader_charge_e": 2.48}, {"what": "O vacancy", "depth_under_the_top_layer_A": -1.38, "distances_to_those_before_A": [2.54, 4.05]}]}, "in the middle": {"search": "PET-MAD relaxed 914 starts, of which 0 left the phase, and r²SCAN+rVV10 relaxed 5. Of PET-MAD's starts, 4 came from the forms that like dopants or hosts take. The others ended +0.03, +0.14, +0.16 and +0.22 eV from this one.", "r²SCAN+rVV10_change_in_the_bonds_far_from_them_A": 0.03, "that_change_in_each_layer_from_the_top_A": [0.01, 0.02, 0.08, 0.29, 0.13, 0.05], "solution_energy_eV_per_Al": {"r²SCAN+rVV10": 1.718, "r²SCAN": 1.624, "PBEsol": 1.53, "LDA": 1.731, "one-shot HSE06": 1.613, "methods_agree_on_the_sign": "yes"}, "change_from_the_undoped_film_in_the_top's_vacuum_over_the_bottom's_eV": {"r²SCAN+rVV10": -0.14, "r²SCAN": -0.15, "PBEsol": -0.13, "LDA": -0.13}, "the_film's_own_edges_eV": {"r²SCAN+rVV10": {"top": {"ionisation_energy": 6.07, "electron_affinity": 2.04}, "bottom": {"ionisation_energy": 6.47, "electron_affinity": 2.44}, "gap": 4.03}, "one-shot HSE06": {"top": {"ionisation_energy": 6.82, "electron_affinity": 1.58}, "bottom": {"ionisation_energy": 7.22, "electron_affinity": 1.98}, "gap": 5.24}}, "r²SCAN+rVV10_sites": [{"what": "Al", "depth_under_the_top_layer_A": 8.45, "coordination": 4.4, "bond_A": 1.885, "bader_charge_e": 2.5}, {"what": "Al", "depth_under_the_top_layer_A": 8.58, "distances_to_those_before_A": [3.95], "coordination": 5.6, "bond_A": 1.945, "bader_charge_e": 2.52}, {"what": "O vacancy", "depth_under_the_top_layer_A": 9.75, "distances_to_those_before_A": [2.53, 2.51]}]}, "in the bottom layer": {"search": "PET-MAD relaxed 1650 starts, of which 0 left the phase, and r²SCAN+rVV10 relaxed 3. Of PET-MAD's starts, 3 came from the forms that like dopants or hosts take. The others ended +0.01 and +0.15 eV from this one.", "r²SCAN+rVV10_change_in_the_bonds_far_from_them_A": 0.01, "that_change_in_each_layer_from_the_top_A": [0.0, 0.0, 0.01, 0.05, 0.18, 0.57], "solution_energy_eV_per_Al": {"r²SCAN+rVV10": 0.369, "r²SCAN": 0.302, "PBEsol": 0.306, "LDA": 0.455, "one-shot HSE06": 0.203, "methods_agree_on_the_sign": "yes"}, "change_from_the_undoped_film_in_the_top's_vacuum_over_the_bottom's_eV": {"r²SCAN+rVV10": -0.07, "r²SCAN": -0.07, "PBEsol": -0.06, "LDA": -0.07}, "the_film's_own_edges_eV": {"r²SCAN+rVV10": {"top": {"ionisation_energy": 6.28, "electron_affinity": 2.13}, "bottom": {"ionisation_energy": 6.61, "electron_affinity": 2.46}, "gap": 4.15}, "one-shot HSE06": {"top": {"ionisation_energy": 7.03, "electron_affinity": 1.68}, "bottom": {"ionisation_energy": 7.36, "electron_affinity": 2.0}, "gap": 5.35}}, "r²SCAN+rVV10_sites": [{"what": "Al", "depth_under_the_top_layer_A": 14.44, "coordination": 4.8, "bond_A": 1.857, "bader_charge_e": 2.5}, {"what": "Al", "depth_under_the_top_layer_A": 14.32, "distances_to_those_before_A": [3.45], "coordination": 4.9, "bond_A": 1.872, "bader_charge_e": 2.5}, {"what": "O vacancy", "depth_under_the_top_layer_A": 16.26, "distances_to_those_before_A": [2.75, 2.43]}]}}, "r²SCAN+rVV10_structure_with_the_dopants_in_the_bottom_layer": {"cell_A": [[7.175, 0.0, 0.0], [7.143, 12.756, 0.0], [0.0, 0.0, 32.9]], "fractional_positions": {"H": "0.6382 0.3054 0.7876; 0.6383 0.8053 0.7876; 0.0541 0.0968 0.2268; 0.4008 0.8211 0.2124", "O": "0.5916 0.2829 0.7642; 0.5915 0.7828 0.7642; 0.0821 0.1351 0.7524; 0.0819 0.6351 0.7524; 0.6522 0.5841 0.7453; 0.6522 0.0841 0.7453; 0.1362 0.8216 0.7448; 0.1362 0.3216 0.7447; 0.4881 0.4720 0.7315; 0.4883 0.9719 0.7314; 0.0133 0.9958 0.7071; 0.0131 0.4958 0.7070; 0.4758 0.2466 0.6970; 0.4756 0.7465 0.6970; 0.8544 0.2881 0.6958; 0.8542 0.7881 0.6958; 0.2772 0.1292 0.6719; 0.2766 0.6292 0.6719; 0.7430 0.4770 0.6621; 0.7436 0.9767 0.6620; 0.3307 0.9261 0.6586; 0.3307 0.4262 0.6585; 0.8178 0.1500 0.6554; 0.8175 0.6500 0.6553; 0.1467 0.3223 0.6394; 0.1466 0.8223 0.6393; 0.6738 0.3342 0.6171; 0.6734 0.8341 0.6171; 0.1387 0.0853 0.6076; 0.1380 0.5855 0.6075; 0.5226 0.1285 0.6052; 0.5210 0.6290 0.6051; 0.9278 0.4710 0.5812; 0.9305 0.9710 0.5810; 0.3950 0.3241 0.5732; 0.3947 0.8243 0.5730; 0.9927 0.2671 0.5690; 0.9913 0.7679 0.5689; 0.4786 0.9924 0.5649; 0.4778 0.4929 0.5648; 0.8050 0.6643 0.5497; 0.8069 0.1637 0.5494; 0.3365 0.1754 0.5271; 0.3340 0.6767 0.5270; 0.7975 0.9252 0.5167; 0.7976 0.4247 0.5165; 0.1720 0.4742 0.5155; 0.1767 0.9730 0.5147; 0.5824 0.3112 0.4922; 0.5852 0.8113 0.4913; 0.0541 0.1677 0.4832; 0.0500 0.6691 0.4830; 0.6536 0.6087 0.4792; 0.6568 0.1072 0.4787; 0.1390 0.3345 0.4750; 0.1369 0.8352 0.4743; 0.4621 0.5081 0.4621; 0.4690 0.0058 0.4602; 0.9927 0.5209 0.4373; 0.9996 0.0182 0.4359; 0.4605 0.2661 0.4269; 0.8152 0.3175 0.4261; 0.4544 0.7665 0.4261; 0.8259 0.8167 0.4246; 0.2477 0.1500 0.4024; 0.2370 0.6573 0.4015; 0.6939 0.5190 0.3949; 0.7172 0.0091 0.3922; 0.3188 0.4556 0.3922; 0.3301 0.9476 0.3889; 0.8039 0.1761 0.3840; 0.7960 0.6758 0.3838; 0.0981 0.3541 0.3834; 0.1139 0.8524 0.3691; 0.6534 0.3640 0.3462; 0.6611 0.8549 0.3413; 0.4636 0.1723 0.3361; 0.1347 0.1076 0.3359; 0.1019 0.6231 0.3335; 0.4634 0.6664 0.3309; 0.2483 0.3985 0.3224; 0.8488 0.5029 0.3165; 0.8732 0.0187 0.3128; 0.3254 0.8773 0.3082; 0.9828 0.2844 0.3033; 0.4567 0.5075 0.2953; 0.4711 0.0272 0.2912; 0.9362 0.8155 0.2773; 0.6297 0.2687 0.2751; 0.7390 0.7017 0.2695; 0.2974 0.2189 0.2572; 0.0723 0.0848 0.2555; 0.7855 0.4362 0.2514; 0.1029 0.5096 0.2473; 0.3281 0.6668 0.2456; 0.8004 0.0170 0.2359; 0.3563 0.8784 0.2313", "Zr": "0.3231 0.1534 0.7298; 0.3230 0.6533 0.7298; 0.3293 0.8900 0.7229; 0.3291 0.3902 0.7229; 0.8175 0.1613 0.7225; 0.8174 0.6612 0.7224; 0.8166 0.9262 0.7211; 0.8164 0.4263 0.7211; 0.0080 0.9919 0.6380; 0.0076 0.4920 0.6379; 0.9924 0.2368 0.6368; 0.9920 0.7369 0.6368; 0.4881 0.2603 0.6331; 0.4879 0.7600 0.6330; 0.4749 0.0060 0.6294; 0.4745 0.5063 0.6293; 0.6682 0.3318 0.5485; 0.6678 0.8314 0.5484; 0.6576 0.0761 0.5453; 0.6570 0.5757 0.5449; 0.1463 0.1038 0.5430; 0.1443 0.6048 0.5428; 0.1351 0.3475 0.5398; 0.1355 0.8476 0.5396; 0.3284 0.6727 0.4588; 0.3289 0.1741 0.4586; 0.3156 0.4196 0.4561; 0.3212 0.9180 0.4554; 0.8089 0.9466 0.4528; 0.8083 0.4455 0.4519; 0.7951 0.1897 0.4500; 0.7938 0.6874 0.4492; 0.0028 0.0173 0.3683; 0.9694 0.7634 0.3682; 0.9924 0.5103 0.3679; 0.9780 0.2595 0.3678; 0.4570 0.2969 0.3647; 0.4599 0.7868 0.3624; 0.4520 0.5340 0.3590; 0.4652 0.0321 0.3583; 0.5934 0.8631 0.2776; 0.6185 0.1364 0.2751; 0.0994 0.3850 0.2736; 0.6162 0.5945 0.2734; 0.1193 0.6295 0.2714; 0.0543 0.9185 0.2670", "Al": "0.6886 0.3697 0.2887; 0.1840 0.1473 0.2851"}}, "notes_on_the_results": {"doubts": ["With the host's own atoms put back, the film with the dopants in the top layer relaxes in PET-MAD to 0.48 eV over the undoped film, so its values probably include a lasting rearrangement of the host or its protons.", "With the host's own atoms put back, the film with the dopants in the bottom layer relaxes in PET-MAD to 0.61 eV over the undoped film, so its values probably include a lasting rearrangement of the host or its protons."]}, "run_times": ["a crystal's r²SCAN+rVV10 relaxation in VASP, with steps from PET-MAD, 2 runs (12 atoms): 274 to 1,361 s each on 16 vCPUs (AMD EPYC).", "a search of the faces with the learned potential PET-MAD, 4 runs (72 to 150 atoms): 209 to 1,429 s each on 16 vCPUs (AMD EPYC, Intel Xeon).", "a film's r²SCAN+rVV10 relaxation in VASP, with steps from PET-MAD, 15 runs (149 to 150 atoms): 1,282 to 3,876 s each on 32 vCPUs (AMD EPYC, Intel Xeon).", "a search of the dopants' sites with the learned potential PET-MAD, 16 runs (149 atoms): 530 to 2,099 s each on 32 vCPUs (AMD EPYC, Intel Xeon).", "a search of the dopants' sites with the learned potential PET-MAD, 9 runs (149 atoms): 28 to 213 s each on 8 vCPUs (AMD EPYC, Intel Xeon).", "a film's single points in VASP, in r²SCAN+rVV10, r²SCAN, PBEsol and the LDA, with Bader's charges by critic2, 3 runs (149 to 150 atoms): 4,583 to 5,920 s each on 32 vCPUs (AMD EPYC, Intel Xeon).", "a film's one-shot HSE06 single point in VASP, after one in r²SCAN+rVV10, 4 runs (149 to 150 atoms): 4,148 to 6,307 s each on 32 vCPUs (AMD EPYC, Intel Xeon).", "a crystal's single points in VASP, in r²SCAN+rVV10, r²SCAN, PBEsol and the LDA, with Bader's charges by critic2, 2 runs (10 to 24 atoms): 283 to 554 s each on 8 vCPUs (AMD EPYC).", "a crystal's one-shot HSE06 single point in VASP, after one in r²SCAN+rVV10 (24 atoms): 256 s on 16 vCPUs (Intel Xeon).", "a crystal's r²SCAN+rVV10 relaxation in VASP, with steps from PET-MAD (10 atoms): 385 s on 8 vCPUs (AMD EPYC).", "a crystal's one-shot HSE06 single point in VASP, after one in r²SCAN+rVV10, 2 runs (10 to 12 atoms): 153 to 197 s each on 8 vCPUs (AMD EPYC).", "a crystal's single points in VASP, in r²SCAN+rVV10, r²SCAN, PBEsol and the LDA, with Bader's charges by critic2 (12 atoms): 179 s on 16 vCPUs (AMD EPYC).", "a film's single points in VASP, in r²SCAN+rVV10, r²SCAN, PBEsol and the LDA, with Bader's charges by critic2 (149 atoms): 7,681 s on 60 vCPUs (AMD EPYC)."]}